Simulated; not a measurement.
{"material": "amorphous SiO₂/largely crystalline HfO₂ with an oxide layer of 50% Ge and 50% Mo", "family": "dipole layers between amorphous silica and largely crystalline hafnia", "design": {"dopant": "Mo", "codopant": "Ge", "share": 50}, "added_cations_1e14_per_cm2": {"Ge": 3.63, "Mo": 3.63}, "method": "Learned potentials made this structure. NEP89 quenched the two films, and PET-MAD relaxed them, and then, with every mass set to 25 u, melted the middle of the stack at 5000 K, held it at 3200 K for 4.5 ps, cooled it to 1400 K in 9 ps and then to 100 K, and relaxed it. r²SCAN at 500 eV (PAW, Γ point, dipole correction) then relaxed it for up to 12 steps, towards 0.12 eV/Å. Atoms tagged 0 stayed where the potentials put them, and those tagged 2 moved as one body. The undoped stacks' and crystalline oxides' values were calculated beforehand in the DFT code, with the same PAW files. A threshold shift is the vacuum step of a blank, which is the same stack with a layer of HfO₂, less this stack's.", "check_against_measurements": "This method missed its check: for six elements, differences between mean shifts were 0.32 V off, where 0.25 was allowed and predicting no change gives 0.44. That supports a large change's direction, and not its size. The other quantities are unchecked. No measured shift was compared for Ge. No measured shift was compared for Mo.", "limits": "There is no silicon channel, gate metal or fixed charge, and the layer was put at the interface by hand. The potentials have no explicit long-range electrostatics. PET-MAD's energies favour large dipoles more than r²SCAN's do, so it probably exaggerates differences between layers. The slab's free faces can set its gap. The melt's height is fixed by an assumed volume for each oxide, which the added thickness mostly repeats.", "note": "This is one small glass. Its step scatters from glass to glass by 0.6 to 1.2 V, depending on the layer, so only the mean of many is a prediction. A state's shares are as the DFT code divides it among the atoms, and another division would give other shares.", "zero_of_the_shifts": "The blank only adds HfO₂ to HfO₂, which should shift nothing, yet its vacuum step lies 0.26 ± 0.05 V from that of the stack with no layer, for an unknown cause. So the zero of these shifts is unsure by about that much, and those from the blank were mostly more negative than the measured ones.", "threshold_shift_of_all_cells_V": {"mean": -0.362, "standard_error": 0.067, "cells": 127, "mean_from_the_stack_with_no_layer": -0.097}, "r2SCAN": {"vacuum_step_hafnia_less_silica_eV": -1.611, "slab_gap_eV": 1.857, "highest_filled_state_shares": {"Si": 0.0, "O": 0.95, "Hf": 0.04, "Mo": 0.0, "Ge": 0.0}, "lowest_empty_state_shares": {"Si": 0.0, "O": 0.39, "Hf": 0.0, "Mo": 0.58, "Ge": 0.02}, "threshold_shift_V": -0.694, "largest_force_left_eV_per_angstrom": 0.04, "dopants": {"Ge": {"effective_coordination_number": 3.96, "oxygen_bond_angstrom": 1.751, "share_of_its_oxygens_on_Si": 0.33, "share_of_its_oxygens_on_Hf": 0.4}, "Mo": {"effective_coordination_number": 4.51, "oxygen_bond_angstrom": 1.838, "share_of_its_oxygens_on_Si": 0.35, "share_of_its_oxygens_on_Hf": 0.3}}, "Si_O_Si_bridges": 42, "oxygens_on_one_Si": 12, "O_O_bonds": 0}, "structure_from_the_learned_potentials": {"cell_angstrom": [10.5, 10.5, 30.0], "elements": "Si O Si Si Si O O Si O O Si O O O O O Si O Si O O O O Si O Si Si O O O O Si O O O Si Si Si O O O Si Si Si Si O Si O O O O O O Si O O Si O O O O O O O O O Si O O Si O O Hf Hf O O O O Hf O Hf O O O O O O O Hf O O O O Hf Hf O O O Hf Hf O O Hf Hf O O O Hf O O O O O O O Hf Hf O Hf O O O O O O O O Hf O Hf O Hf Hf O O Hf O Hf O Hf O Hf Hf O O O O O O O Mo O O Ge O Ge Mo O O Ge O O O O O O Ge O Mo O O Mo", "tags": "0001010000011000011101010110001101000011101101101010110000110100111010112122212111221112112122221221222122112211222122111122111212112112212211111111111111111111111111111111", "positions_angstrom": [[4.517, 4.554, 6.2], [3.075, 4.313, 6.893], [4.161, 9.939, 6.217], [6.799, 6.521, 10.83], [8.043, 7.101, 6.282], [4.58, 0.879, 10.155], [4.951, 3.144, 5.543], [3.866, 0.668, 8.698], [1.1, 3.578, 8.56], [8.564, 9.489, 8.648], [5.426, 1.963, 6.56], [9.44, 9.871, 11.062], [7.992, 10.319, 15.292], [9.339, 2.092, 8.288], [1.422, 2.11, 6.452], [8.844, 5.83, 5.686], [1.598, 0.598, 7.033], [5.533, 1.592, 12.472], [0.402, 7.106, 12.673], [7.607, 7.926, 10.626], [9.036, 8.365, 6.344], [4.756, 4.156, 12.788], [6.899, 2.22, 7.126], [6.866, 9.147, 15.679], [2.257, 0.732, 8.512], [5.339, 5.559, 13.406], [8.114, 9.432, 10.219], [7.51, 6.721, 7.78], [4.508, 1.939, 7.914], [8.569, 0.456, 6.391], [1.203, 0.035, 12.368], [0.137, 9.341, 11.988], [5.689, 4.797, 7.307], [10.097, 10.267, 17.416], [2.621, 10.382, 5.998], [6.006, 6.187, 8.079], [9.541, 4.578, 6.402], [8.461, 1.982, 6.907], [0.9, 7.991, 11.361], [5.703, 6.302, 9.648], [7.718, 5.201, 10.67], [9.264, 9.726, 7.181], [4.534, 2.605, 13.299], [2.811, 7.141, 14.557], [1.624, 3.633, 7.007], [6.909, 2.617, 10.59], [8.039, 3.68, 11.074], [5.227, 0.574, 5.745], [6.072, 6.451, 12.261], [0.638, 4.596, 6.142], [10.07, 8.416, 13.26], [5.017, 7.252, 7.358], [2.876, 8.787, 14.664], [5.985, 1.272, 10.941], [9.304, 4.631, 8.035], [4.519, 5.859, 5.209], [5.155, 7.275, 5.732], [0.322, 10.137, 7.226], [7.298, 6.814, 17.815], [0.718, 3.246, 12.436], [6.736, 7.377, 5.348], [1.973, 4.794, 19.255], [4.384, 8.617, 5.31], [4.37, 9.854, 7.856], [5.452, 9.689, 15.11], [9.529, 3.438, 10.429], [9.986, 4.224, 12.977], [8.979, 3.137, 5.885], [6.958, 0.0, 10.639], [10.008, 3.449, 8.92], [1.596, 6.671, 13.642], [10.104, 5.732, 12.384], [3.703, 2.955, 23.271], [1.979, 6.432, 20.67], [8.946, 1.544, 22.786], [3.705, 1.583, 24.745], [1.956, 4.073, 22.969], [5.465, 7.922, 19.28], [0.204, 2.958, 23.266], [7.17, 2.745, 21.13], [7.024, 9.216, 19.432], [5.339, 10.416, 19.163], [5.451, 1.544, 22.785], [3.701, 6.842, 24.716], [10.414, 0.156, 20.383], [7.254, 5.46, 20.89], [3.889, 8.737, 17.266], [1.958, 9.33, 22.957], [5.463, 6.515, 20.712], [1.877, 9.874, 19.188], [7.203, 4.403, 24.79], [0.189, 5.387, 20.963], [3.7, 4.4, 24.791], [0.206, 8.213, 23.237], [5.451, 5.551, 24.355], [8.952, 4.07, 22.974], [7.182, 0.154, 20.93], [3.709, 9.639, 24.775], [8.956, 0.288, 24.363], [2.181, 2.258, 16.949], [5.451, 4.071, 22.979], [0.205, 4.403, 24.784], [7.206, 8.209, 23.241], [3.793, 3.919, 19.567], [0.202, 6.843, 24.709], [5.449, 6.798, 22.763], [10.32, 4.191, 14.552], [9.045, 6.708, 20.623], [5.46, 9.327, 22.96], [1.956, 6.802, 22.759], [0.364, 7.874, 20.975], [3.666, 2.651, 21.112], [7.2, 1.585, 24.747], [0.208, 9.64, 24.775], [0.205, 1.584, 24.736], [8.822, 1.392, 20.655], [3.707, 8.21, 23.239], [7.2, 6.843, 24.718], [7.183, 4.053, 19.458], [3.641, 7.952, 21.15], [8.969, 8.45, 19.333], [8.892, 2.812, 19.209], [8.947, 6.799, 22.76], [7.21, 9.64, 24.78], [8.675, 5.277, 16.24], [3.83, 3.391, 17.24], [5.379, 5.13, 19.221], [1.955, 5.551, 24.348], [6.657, 4.095, 17.146], [7.201, 2.957, 23.272], [0.239, 2.626, 21.067], [5.395, 1.291, 20.681], [8.953, 5.551, 24.35], [7.07, 9.404, 17.274], [8.867, 2.286, 16.298], [5.458, 0.289, 24.364], [1.959, 1.546, 22.784], [0.09, 4.007, 19.473], [8.956, 9.328, 22.958], [1.959, 0.289, 24.361], [3.269, 0.684, 16.448], [1.784, 1.061, 20.655], [3.787, 9.141, 19.492], [7.224, 7.936, 21.106], [2.492, 6.558, 16.053], [5.057, 6.181, 16.708], [1.997, 2.137, 18.948], [6.332, 5.223, 14.631], [0.643, 7.794, 18.026], [1.31, 1.902, 15.155], [1.032, 1.661, 13.364], [5.508, 2.657, 19.22], [0.493, 3.638, 17.261], [9.695, 3.873, 16.115], [3.596, 0.157, 20.904], [5.428, 3.022, 16.513], [0.109, 9.229, 18.748], [9.888, 1.324, 13.597], [4.154, 6.527, 13.948], [3.626, 6.956, 17.312], [8.488, 3.662, 12.65], [7.146, 7.619, 15.29], [8.105, 0.539, 18.693], [9.021, 5.279, 19.106], [4.976, 2.643, 14.887], [3.03, 2.059, 13.159], [3.846, 9.706, 15.791], [3.717, 5.361, 21.06], [6.95, 6.018, 16.349], [2.995, 7.116, 18.918], [6.356, 1.487, 16.836], [8.014, 0.789, 16.907]]}, "structure_after_r2SCAN": {"cell_angstrom": [10.5, 10.5, 30.0], "elements": "Si O Si Si Si O O Si O O Si O O O O O Si O Si O O O O Si O Si Si O O O O Si O O O Si Si Si O O O Si Si Si Si O Si O O O O O O Si O O Si O O O O O O O O O Si O O Si O O Hf Hf O O O O Hf O Hf O O O O O O O Hf O O O O Hf Hf O O O Hf Hf O O Hf Hf O O O Hf O O O O O O O Hf Hf O Hf O O O O O O O O Hf O Hf O Hf Hf O O Hf O Hf O Hf O Hf Hf O O O O O O O Mo O O Ge O Ge Mo O O Ge O O O O O O Ge O Mo O O Mo", "tags": "0001010000011000011101010110001101000011101101101010110000110100111010112122212111221112112122221221222122112211222122111122111212112112212211111111111111111111111111111111", "positions_angstrom": [[4.517, 4.554, 6.2], [3.075, 4.313, 6.893], [4.161, 9.939, 6.217], [6.806, 6.376, 10.85], [8.043, 7.101, 6.282], [4.603, 0.815, 10.145], [4.951, 3.144, 5.543], [3.866, 0.668, 8.698], [1.1, 3.578, 8.56], [8.564, 9.489, 8.648], [5.426, 1.963, 6.56], [9.463, 9.651, 11.086], [8.073, 9.89, 15.338], [9.339, 2.092, 8.288], [1.422, 2.11, 6.452], [8.844, 5.83, 5.686], [1.598, 0.598, 7.033], [5.561, 1.339, 12.497], [0.425, 6.85, 12.692], [7.645, 7.765, 10.625], [9.036, 8.365, 6.344], [4.821, 3.892, 12.807], [6.899, 2.22, 7.126], [6.944, 8.731, 15.722], [2.257, 0.732, 8.512], [5.402, 5.298, 13.418], [8.134, 9.282, 10.216], [7.51, 6.721, 7.78], [4.508, 1.939, 7.914], [8.569, 0.456, 6.391], [1.234, -0.243, 12.383], [0.15, 9.08, 12.001], [5.689, 4.797, 7.307], [10.106, 9.837, 17.465], [2.621, 10.382, 5.998], [6.006, 6.187, 8.079], [9.541, 4.578, 6.402], [8.461, 1.982, 6.907], [0.882, 7.724, 11.361], [5.718, 6.233, 9.654], [7.691, 5.033, 10.704], [9.264, 9.726, 7.181], [4.577, 2.351, 13.329], [2.846, 6.824, 14.571], [1.624, 3.633, 7.007], [6.942, 2.442, 10.628], [8.058, 3.522, 11.099], [5.227, 0.574, 5.745], [6.083, 6.255, 12.285], [0.638, 4.596, 6.142], [10.112, 8.167, 13.291], [5.017, 7.252, 7.358], [2.918, 8.462, 14.699], [6.012, 1.103, 10.956], [9.304, 4.631, 8.035], [4.519, 5.859, 5.209], [5.155, 7.275, 5.732], [0.322, 10.137, 7.226], [7.307, 6.408, 17.856], [0.748, 2.991, 12.45], [6.736, 7.377, 5.348], [1.989, 4.368, 19.286], [4.384, 8.617, 5.31], [4.37, 9.854, 7.856], [5.524, 9.27, 15.157], [9.55, 3.374, 10.433], [10.021, 3.951, 13.009], [8.979, 3.137, 5.885], [6.96, -0.182, 10.654], [10.008, 3.449, 8.92], [1.648, 6.402, 13.616], [10.116, 5.477, 12.452], [3.713, 2.513, 23.296], [1.997, 6.001, 20.691], [8.956, 1.102, 22.811], [3.715, 1.141, 24.77], [1.966, 3.631, 22.994], [5.483, 7.499, 19.316], [0.214, 2.516, 23.292], [7.172, 2.311, 21.144], [7.04, 8.794, 19.462], [5.355, 9.99, 19.19], [5.462, 1.102, 22.81], [3.711, 6.401, 24.741], [10.416, -0.274, 20.415], [7.275, 5.026, 20.909], [3.948, 8.327, 17.294], [1.968, 8.888, 22.982], [5.475, 6.087, 20.738], [1.886, 9.436, 19.216], [7.214, 3.961, 24.815], [0.2, 4.961, 20.996], [3.71, 3.959, 24.816], [0.216, 7.771, 23.262], [5.462, 5.109, 24.38], [8.962, 3.628, 23.0], [7.201, -0.282, 20.964], [3.719, 9.197, 24.8], [8.966, -0.154, 24.388], [2.207, 1.841, 16.984], [5.461, 3.629, 23.004], [0.216, 3.961, 24.809], [7.216, 7.768, 23.266], [3.804, 3.495, 19.604], [0.213, 6.401, 24.734], [5.459, 6.356, 22.788], [10.344, 3.871, 14.591], [9.051, 6.273, 20.642], [5.471, 8.886, 22.985], [1.966, 6.361, 22.784], [0.395, 7.453, 20.962], [3.681, 2.213, 21.136], [7.211, 1.143, 24.772], [0.218, 9.198, 24.8], [0.215, 1.142, 24.761], [8.835, 0.965, 20.686], [3.718, 7.768, 23.264], [7.211, 6.401, 24.743], [7.197, 3.627, 19.478], [3.649, 7.514, 21.17], [8.98, 8.028, 19.37], [8.917, 2.4, 19.246], [8.958, 6.357, 22.785], [7.22, 9.198, 24.806], [8.682, 4.827, 16.313], [3.84, 2.983, 17.276], [5.392, 4.704, 19.258], [1.965, 5.109, 24.373], [6.667, 3.676, 17.177], [7.211, 2.515, 23.297], [0.262, 2.195, 21.097], [5.411, 0.861, 20.702], [8.963, 5.109, 24.375], [7.119, 9.009, 17.314], [8.957, 1.846, 16.342], [5.468, -0.153, 24.389], [1.969, 1.104, 22.809], [0.108, 3.586, 19.509], [8.966, 8.886, 22.983], [1.969, -0.153, 24.386], [3.352, 0.302, 16.499], [1.793, 0.624, 20.686], [3.803, 8.716, 19.519], [7.235, 7.497, 21.13], [2.519, 6.206, 16.05], [5.074, 5.751, 16.711], [2.01, 1.694, 18.975], [6.416, 4.913, 14.612], [0.641, 7.348, 18.049], [1.358, 1.538, 15.179], [1.075, 1.385, 13.371], [5.517, 2.224, 19.227], [0.528, 3.234, 17.295], [9.738, 3.464, 16.142], [3.61, -0.277, 20.93], [5.441, 2.599, 16.565], [0.13, 8.778, 18.791], [9.92, 1.095, 13.599], [4.201, 6.22, 13.988], [3.659, 6.548, 17.321], [8.514, 3.423, 12.668], [7.244, 7.211, 15.35], [8.11, 0.139, 18.73], [9.045, 4.873, 19.128], [5.029, 2.328, 14.912], [3.058, 1.835, 13.185], [3.92, 9.325, 15.836], [3.726, 4.928, 21.088], [6.974, 5.604, 16.39], [3.017, 6.687, 18.925], [6.432, 1.091, 16.833], [8.081, 0.37, 16.942]]}, "run_times": ["melt and quench of 2 cells with the learned potential PET-MAD, 64 runs (172 atoms): 2,213 to 8,244 s each on 4 vCPUs (AMD EPYC, Intel Xeon).", "r²SCAN relaxation, 128 runs (172 atoms): 115 to 1,035 s each on 16 vCPUs (AMD EPYC, Intel Xeon).", "HSE06 single point, 4 runs (172 atoms): 483 to 725 s each on 16 vCPUs (AMD EPYC, Intel Xeon)."]}